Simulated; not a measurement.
{"film": "Mo3Si", "face": "Mo₃Si(110)", "precursor": "MoF5", "co_reactants": ["SiH2I2"], "about": "A calculated cycle of thermal atomic layer deposition (ALD), in growth on one face of the film itself, so it says nothing of nucleation on another material. Its values are calculated, and use a measurement only where they say so. The precursor and the process may never have been tried, and volatility wasn't calculated. * marks an adsorbed species, (g) a gas and (s) a solid. Formulas show which atoms are joined, and no multiple bonds.", "caveat": "In rev-vdW-DF2's tests of this slab with Cl, CO and an adatom, a finer k-mesh than the energies' moved an energy of adsorption by up to 0.008 eV (0.5%), a wider cell (where the site was the same) by 0.005 eV (0.3%), and more held layers by 0.05 eV (3.1%), where the percentages are of those energies' mean size.", "series": ["Thermal ALD on Mo₃Si(110) with SiH2I2, in which the metal's precursor changes", "Thermal ALD on Mo₃Si(110) from MoF5, in which the co-reactant changes", "Thermal ALD from MoF5 and SiH2I2, in which the film or its face changes"], "conditions": "MoF5 at 10 Pa for 2 s, then SiH2I2 at 100 Pa for 10 s, each followed by 5 s in vacuum. Single MoF5 units are in equilibrium with larger molecules, which are taken to land as such units with no barrier.", "method": {"slab": "The slab was cut from the crystal at rev-vdW-DF2's lattice (a = 4.891 Å), and is 6.7 Å thick, with its lowest 44% of atoms held and Si outermost. In rev-vdW-DF2 it had the lowest surface energy of 15 endings of 5 low-index faces that aren't polar, each in its smallest cell, at chemical potentials midway between those of the film's equilibria with its two neighbouring solids.", "dft": "Plane-wave PAW DFT in our DFT code. Each adsorbed fragment and each step was calculated alone on a slab about 11 to 14 Å wide. Learned potentials proposed poses and paths, and rev-vdW-DF2 gave the structures and the adsorbates' harmonic vibrations. r²SCAN+rVV10, optB88-vdW and RPBE are single points on those. optB88-vdW is close kin to rev-vdW-DF2, so their agreement shows little. RPBE has no dispersion, and can leave a molecule unbound on those structures, which acts as a false barrier to its landing, so its kinetics means little for bulky precursors.", "network": "The steps were listed by rule: the loss of each ligand, the scissions of small fragments, chosen transfers of H and of ligands, and the ways to volatile products. A step outside that list may be faster. A metal complex or silane that any of our cycles doses is taken only in the pose in which it lands, even where a step makes it on the face. Some have a form that is lower by 0.2 to about 2 eV, so such a step can be far too slow.", "rates": "Harmonic transition-state theory, on the adsorbates' own modes less a saddle's lowest, with those under 50 cm⁻¹ raised to that, and ideal gases with their full entropy. There's no tunnelling, and equivalent paths count once. Diffusion and a molecule's landing in its adsorbed state are assumed to have no barrier. An atom joins or leaves a solid, with no barrier, as a bare adatom. On a flat face a lone one usually lies well above the solid, so the last ligand may leave more easily at a real step or island. A metal atom can also do so with one of the face's O, as at a kink, and in a further run with one halogen. Either can give etching, which may or may not be real. Where DFT's layers of a compound film's own elements, or of Al or Zn, gather into islands, atoms also pass straight between those and the solids, which can speed etching as well as growth, though a step's values are a lone adatom's. Other atoms first have to leave theirs.", "simulation": "Our own mean-field rate equations, with 15 sites a nm² and nothing fitted to measurements, ran from the clean face for up to 100 cycles. Residues can go on building up for thousands, so even a growth that isn't marked as still changing may later fall, or stop. By-products never return, one with a metal, Si or B but no C or H leaves no faster than its vapour pressure in that functional allows (where it isn't also a reactant, and the calculated solids and 100 Pa of O2 can make it up; RPBE's is often many powers of ten above the others', and can give false etching), and the face keeps its structure. In a cycle, residues stay on top and block the face, and a solid that their chemical potentials favour is only noted. The precursor was also run by itself, on the steps that all its cycles on this face share, and once more with its metal's carbides, nitrides, oxides and phosphides free to grow and one atomic layer of the film within reach. Any carbon of its own can also become graphite, with no barrier, in a third such run, and in no other. In those three its own O, and its N except on a nitride, are crowded as its other fragments are. No other solid has a surface of its own, so the model can miss the growth of an oxide that ends a real window. The cycles ended sooner only where they repeated exactly, or were very slow to integrate. Any others are marked as still changing if their deposit varied by over 5% plus 0.005 atoms a nm² in the last 30, unless they swing. A swing's mean can depend on the time steps. The metal and each calculated compound of the film's two elements can grow, with no barrier to nucleation or to mixing, though a bare metal atom reaches a compound only through its pure solid, and one atomic layer of the earlier film can react in each cycle, or in the whole of a reactant's run by itself. Many windows rest on that depth. Si or B that nothing takes up stays adsorbed, so its dose limits itself by assumption. Bare foreign adatoms that are under 1e-20 a site name no solid, unless the face also holds islands of them, or bare carbon chains.", "crowding": "A fragment's binding weakens as in DFT's layers of it, or of one with the same two or more atoms other than H, and steeply beyond the densest, which a small cell can make too sharp for a large ligand. Any other, and NH3, is raised by the layer's spreading pressure times its van der Waals footprint, and if it's volatile by at most its binding. Any attraction in DFT's layers is left out, unless single atoms gather into islands. A gas with a calculated vapour pressure counts as volatile above 1e-4 Pa, a sharp switch that can itself start or stop the growth. Only this cycle's own layers lend their curves, so another cycle on this face may crowd the same fragment differently. A molecule that may lie on top of the layer takes almost no room, so one that evaporates slowly can pile up past a layer. A metal complex's saddle is raised as its reactants are, and any other by the mean of its two sides. There are no hydrogen bonds between unlike species, so NH3 and H2O are hindered too much. In 5678 of our rev-vdW-DF2 calculations of a fragment or a saddle in a layer of another, made after this rule was chosen, the mean rise was 0.52 eV, and 0.80 eV by this rule, whose mean error was 0.50 eV (77% of the rises' mean size). 40% of those layers were of O, CO, Cl or F, and 75% on pure metals. A full layer can jam, since a step's products need their whole size in it, which can give a false lack of growth. Growth can be very sensitive to those sizes: making one residue 7% smaller cut one cycle's a hundredfold, and giving fragments that differ only in H their own sizes, in place of one, moved some onsets by over 200 K, in several functionals alike. The model also assumes that H crowds only H, that bare metal atoms crowd only each other, that a co-reactant's own O, N, halogen, Si, B, Al or Zn species crowd only each other (but for O beside a halide or oxide precursor), and that all the rest crowd each other. In DFT's layers those groups do crowd each other. The assumption stands in for a real layer's defects and for reactions on top of it, so the groups' amounts can add up to more than a real face holds. One further run has a single group."}, "checks_against_measurements": ["This model missed our pass mark against published processes (70% of each outcome right, and temperatures within 50 K, better than guessing their median and 75% in order). So did an earlier version, whose cases guided its changes. It ran at its own doses, on flat faces, and is fitted to no case, but wasn't built blind to any. Growth counted, self-limited or not, at any temperature that the paper tried, unless one foreign solid stayed favoured. The figures are rev-vdW-DF2's. Its new cases are too few for a pass. Of 6 processes that grew the metal, it grew it in 3, but all of those are just old cases with one more dose. In 6 that grew an oxide or a nitride, it grew no metal, but nothing else either. For 7 precursors, its temperatures of decomposition were a mean 219 K from the published ones (42% of the absolute temperature; +162 K with its sign), or 120 K (23%; +40 K) if their carbon can become graphite, against 85 K for guessing their median. Many of the published ones are only upper bounds, and one is disputed. On the old cases, which are no test of the changes, it grew the metal in 19 of the 24 that did (RPBE in 4, and rev-vdW-DF2 in 2 if every adsorbate crowds every other), and wrongly in 3 of the 11 that didn't. It was off by 78 K (16%; +58 K) in 18 lowest reported temperatures of growth, against 47 K for guessing, and by 267 K (50%; +255 K) in 8 of decomposition, or 126 K (24%; +37 K) with graphite, against 86 K. Temperatures outside 50 to 650 °C count as those ends, and without graphite 9 of the 15 precursors didn't decompose below 650 °C. Most of the processes that grew the metal burn the ligands of Ru, Rh or Ir, and none confirms the model's growth from a chloride, or of a silicide or an aluminide.", "Against the tabulated enthalpies of 26 whole reactions of 12 precursors (halides, carbonyls and RuO₄), for each molecule of precursor, the mean absolute error was 1.57 eV (47% of the mean size) in rev-vdW-DF2, 1.59 (47%) in r²SCAN+rVV10, 1.94 (57%) in optB88-vdW and 1.76 (52%) in RPBE. Every one was too far uphill in every method, so the methods' spread doesn't show this error. VASP repeated three of them in all but RPBE, and was a further 0.05 to 0.36 eV uphill (2% to 13% of the error). In rev-vdW-DF2, 93 differences between them of over 0.3 eV (5.1 on average) were 15% off, and 95% had the right sign. So rev-vdW-DF2 missed our pass mark (0.5 eV and 15%). For 3 that burn two precursors' ligands, the mean absolute error was 5.53 eV (8.9% of the mean size) in rev-vdW-DF2, 4.46 (7.1%) in r²SCAN+rVV10, 5.67 (9.1%) in optB88-vdW and 4.88 (7.8%) in RPBE. So rev-vdW-DF2 missed our pass mark (the same).", "Against 15 barriers of small molecules on Ru, Rh, Ir and NiAl, derived from measurements (three are those of functionals that match molecular beams, one of them RPBE), the mean absolute error was 0.41 eV (46% of the mean size) in rev-vdW-DF2, 0.50 (55%) in r²SCAN+rVV10, 0.35 (39%) in optB88-vdW and 0.16 (18%) in RPBE. On average rev-vdW-DF2 put the 7 from the gas 0.56 eV (77%) too low, the 5 splittings on the surface 0.29 eV (31%) too low and the 3 recombinations 0.28 eV (22%) too high. In rev-vdW-DF2, 29 differences between them of over 0.2 eV (0.87 on average) were 58% off, and 86% had the right sign. So rev-vdW-DF2 missed our pass mark (0.2 eV and 25%, with differences under 50% off and 85% right in sign). RPBE met it. Trends between faces are barely tested. No measured case had a halogen, a precursor or a large ligand, or was on Mo or a silicide.", "Against 9 binding energies of H, O and small molecules on Ru, Rh and Ir, derived from measurements, the mean absolute error was 0.33 eV (29% of the mean size) in rev-vdW-DF2, 0.49 (43%) in r²SCAN+rVV10, 0.33 (29%) in optB88-vdW and 0.29 (25%) in RPBE. In rev-vdW-DF2, all of them were too strong. RPBE's error is mostly that of NH₃ and two alkanes, which it binds too weakly or not at all. In rev-vdW-DF2, 7 differences between them of over 0.2 eV (0.61 on average) were 25% off, and 100% had the right sign. So rev-vdW-DF2 missed our pass mark (0.2 eV and 25%, with differences under 50% off and 85% right in sign). Trends between faces are barely tested. No measured case had a halogen, a precursor or a large ligand, or was on Mo or a compound."], "this_network": {"fragments": 50, "steps": {"with a saddle": 61, "with no saddle on their lowest proposed path": 3, "with an estimated top": 4, "dropped, since a fragment of theirs falls apart by itself": 2}, "layers": 8}, "how_steps_are_given": "Each functional's list is the reaction energy and the barrier (electronic, in eV), and log10 of the rate constant per second at 200, 300 and 400 °C. All are for the bare face, and count from reactants that lie apart, so crowding changes them. A rate is the constant times each reactant's coverage, and a landing's is for one site at its dose's pressure. The bonds and the prefactor are rev-vdW-DF2's, and the prefactor goes with the electronic barrier at 300 °C. The lists of fastest steps rank only scissions, chosen transfers and desorption, and not additions or most other reverse steps, which may be faster.", "cycle": {"simulation": "rev-vdW-DF2's at 250 °C", "outcome": "self-limited growth, off the film's composition; a dose converts or removes nearly all of the main solid within reach, so the amounts may depend on that assumed depth", "its last cycle's balance for each Mo atom, to two figures, without traces but with side reactions, which an endless supply of gas can make huge": "5.7 MoF5(g) + 50 SiH2I2(g) → MoSi2(s) + 4.7 MoF4(g) + 1.7 SiF4(g) + 0.2 SiFI3(g) + 4.7 SiI4(g) + 0.47 SiHF3(g) + 0.67 SiF2(g) + 41 SiI2(g) + 50 H2(g)", "doubt": "For its gases to leave at 250 °C, the model's crowding has to weaken their binding: SiI2's by at least 1.0 eV and MoF4's by at least 1.3 eV. On a real face they may stay, or react in another way.", "route": "One closed route along that cycle's net flows, for one unit of MoSi2. Others run beside it, so its net reaction needn't be the balance.", "net": {"reaction": "MoF5(g) + 13/2 SiH2I2(g) → MoSi2(s) + 5/4 SiF4(g) + 13/4 SiI4(g) + 13/2 H2(g)", "electronic energy, and free energy at 200, 300 and 400 °C with each gas at 1 bar, in eV": {"rev-vdW-DF2": [-7.61, -8.59, -8.76, -8.94], "r²SCAN+rVV10": [-7.74, -8.72, -8.89, -9.07], "optB88-vdW": [-7.06, -8.04, -8.21, -8.39], "RPBE": [-6.09, -7.07, -7.24, -7.42]}, "agreement": "The functionals agree on the sign at 300 °C, where they differ by up to 1.65 eV, or 20% of its mean size.", "by_other_methods": {"about": "Enthalpy at 298 K, partly from measurement. The gases and the solid's free atoms are in each method, in Gaussians, with rev-vdW-DF2's vibrations. The atoms condense by their elements' measured enthalpies of sublimation (CRC Handbook, 2000), and a compound forms from its elements in rev-vdW-DF2. It has no spin–orbit coupling, whose lowering of a heavy atom would put deposition further downhill. No rate or simulation uses it. Against the tabulated enthalpies of 12 reductions of gaseous halides and oxides by H₂, the mean absolute error was 0.46 eV (20% of the mean size) in ωB97M-V, 0.55 (23%) in ωB97M(2) and 0.35 (15%) in CCSD(T). So ωB97M-V missed our pass mark (0.5 eV and 15%). On the 26 reactions by which the slabs' methods were checked, the mean absolute error was 0.72 eV (21% of the mean size) in ωB97M-V, 0.85 (25%) in ωB97M(2) and 0.32 (9.4%) in CCSD(T). On the 3 that burn ligands, the mean absolute error was 1.68 eV (2.7% of the mean size) in ωB97M-V, 1.68 (2.7%) in ωB97M(2) and 0.32 (2.1%) in CCSD(T) (on the 1 that gave a value). No scored case had Rh or Ir.", "enthalpy_at_25_°C_eV": {"CCSD(T)": -9.85, "ωB97M-V": -8.86, "ωB97M(2)": -8.83}}}, "doses": [{"dose": "MoF5", "sum": "MoF5(g) + 5/4 Si* → Mo(s) + 5/4 SiF4(g)", "steps": [{"step": "MoF5(g) → MoF5*", "rev-vdW-DF2": [-2.89, 0.0, 3.8, 3.7, 3.7], "r²SCAN+rVV10": [-3.13, 0.0, 3.6, 3.7, 3.7], "optB88-vdW": [-2.91, 0.0, 3.8, 3.7, 3.7], "RPBE": [-1.48, 0.0, 3.8, 3.7, 3.7]}, {"step": "MoF5* → MoF4* + F*", "note": "In DFT further bonds parted beyond its top.", "rev-vdW-DF2": [-0.73, 0.21, 11.0, 11.4, 11.7], "r²SCAN+rVV10": [-0.6, 0.23, 10.7, 11.2, 11.5], "optB88-vdW": [-0.73, 0.21, 10.9, 11.3, 11.6], "RPBE": [-0.98, 0.12, 12.0, 12.2, 12.3], "bonds_at_the_saddle": "Mo–F 2.96 Å", "log10_prefactor": 13.2}, {"step": "MoF4* → MoF3* + F*", "rev-vdW-DF2": [-0.45, 0.13, 11.2, 11.4, 11.6], "r²SCAN+rVV10": [-0.43, 0.14, 11.1, 11.3, 11.5], "optB88-vdW": [-0.45, 0.13, 11.2, 11.4, 11.6], "RPBE": [-0.55, 0.16, 10.8, 11.1, 11.3], "bonds_at_the_saddle": "Mo–F 3.04 Å", "log10_prefactor": 12.6}, {"step": "MoF3* → MoF2* + F*", "note": "In DFT further bonds parted beyond its top.", "rev-vdW-DF2": [-0.08, 0.08, 12.7, 12.9, 13.0], "r²SCAN+rVV10": [0.05, 0.09, 12.6, 12.8, 12.9], "optB88-vdW": [-0.08, 0.1, 12.5, 12.7, 12.8], "RPBE": [-0.26, 0.0, 13.0, 13.1, 13.1], "bonds_at_the_saddle": "Mo–F 2.54 Å", "log10_prefactor": 13.6}, {"step": "MoF2* → MoF* + F*", "rev-vdW-DF2": [-0.5, 0.07, 11.7, 11.8, 11.9], "r²SCAN+rVV10": [-0.52, 0.09, 11.5, 11.6, 11.7], "optB88-vdW": [-0.49, 0.08, 11.6, 11.8, 11.9], "RPBE": [-0.54, 0.09, 11.5, 11.6, 11.8], "bonds_at_the_saddle": "Mo–F 1.99 Å", "log10_prefactor": 12.4}, {"step": "MoF* → Mo* + F*", "rev-vdW-DF2": [0.46, 1.07, 0.5, 2.5, 3.9], "r²SCAN+rVV10": [0.5, 1.11, 0.0, 2.1, 3.6], "optB88-vdW": [0.44, 1.01, 1.1, 3.0, 4.3], "RPBE": [0.49, 1.1, 0.2, 2.3, 3.7], "bonds_at_the_saddle": "Mo–F 4.24 Å", "log10_prefactor": 11.9}, {"step": "Si* + F* → SiF*", "times": "5/4", "rev-vdW-DF2": [0.08, 0.58, 6.3, 7.4, 8.2], "r²SCAN+rVV10": [0.03, 0.66, 5.4, 6.7, 7.5], "optB88-vdW": [0.04, 0.57, 6.4, 7.5, 8.2], "RPBE": [0.02, 0.62, 5.8, 7.0, 7.8], "bonds_at_the_saddle": "F–Si 1.85 Å", "log10_prefactor": 12.5}, {"step": "SiF* + F* → SiF2*", "times": "5/4", "rev-vdW-DF2": [-0.15, 0.45, 7.6, 8.4, 9.0], "r²SCAN+rVV10": [-0.18, 0.47, 7.3, 8.2, 8.8], "optB88-vdW": [-0.2, 0.46, 7.5, 8.3, 8.9], "RPBE": [-0.13, 0.52, 6.8, 7.8, 8.4], "bonds_at_the_saddle": "F–Si 1.85 Å", "log10_prefactor": 12.3}, {"step": "SiF2* + F* → SiF3*", "times": "5/4", "rev-vdW-DF2": [-0.35, 0.08, 11.5, 11.7, 11.8], "r²SCAN+rVV10": [-0.41, 0.11, 11.2, 11.4, 11.6], "optB88-vdW": [-0.4, 0.08, 11.5, 11.6, 11.7], "RPBE": [-0.32, 0.17, 10.6, 10.9, 11.1], "bonds_at_the_saddle": "Si–F 2.72 Å", "log10_prefactor": 12.4}, {"step": "SiF3* + F* → SiF4*", "times": "5/4", "rev-vdW-DF2": [0.43, 1.08, 0.5, 2.5, 3.9], "r²SCAN+rVV10": [0.26, 1.06, 0.8, 2.7, 4.1], "optB88-vdW": [0.44, 1.1, 0.4, 2.4, 3.8], "RPBE": [0.26, 1.31, -1.9, 0.5, 2.2], "bonds_at_the_saddle": "Si–F 2.03 Å", "log10_prefactor": 12.0}, {"step": "SiF4* → SiF4(g)", "times": "5/4", "rev-vdW-DF2": [0.21, 0.21, 13.0, 13.1, 13.1], "r²SCAN+rVV10": [0.28, 0.28, 12.4, 12.7, 12.9], "optB88-vdW": [0.29, 0.29, 12.2, 12.6, 12.8], "RPBE": [-0.1, 0.0, 13.0, 13.1, 13.1], "log10_prefactor": 15.0}, {"step": "Mo* → Mo(s)", "reaction_energy_eV": {"rev-vdW-DF2": -1.19, "r²SCAN+rVV10": -1.27, "optB88-vdW": -1.19, "RPBE": -1.09}}]}, {"dose": "SiH2I2", "sum": "Mo(s) + 13/2 SiH2I2(g) → MoSi2(s) + 13/4 SiI4(g) + 13/2 H2(g) + 5/4 Si*", "steps": [{"step": "SiH2I2(g) → SiH2I2*", "times": "13/2", "rev-vdW-DF2": [-1.87, 0.0, 4.7, 4.6, 4.6], "r²SCAN+rVV10": [-1.96, 0.0, 4.7, 4.6, 4.6], "optB88-vdW": [-1.75, 0.0, 4.7, 4.6, 4.6], "RPBE": [-0.91, 0.0, 4.7, 4.6, 4.6]}, {"step": "SiH2I2* → SiHI2* + H*, with no saddle by assumption", "times": "13/2", "note": "Many starts of SiH2I2* fell apart as they relaxed on the learned potential PET-MAD, so the simulation lets it split and rejoin with no saddle, beside any path that has one. DFT didn't test that.", "reaction_energy_eV": {"rev-vdW-DF2": -0.21, "r²SCAN+rVV10": -0.08, "optB88-vdW": -0.24, "RPBE": 0.09}}, {"step": "SiHI2* → SiI2* + H*", "times": "13/4", "rev-vdW-DF2": [0.18, 0.62, 6.8, 7.9, 8.6], "r²SCAN+rVV10": [0.27, 0.54, 7.6, 8.6, 9.2], "optB88-vdW": [0.28, 0.69, 6.1, 7.3, 8.1], "RPBE": [0.33, 0.47, 8.4, 9.2, 9.8], "bonds_at_the_saddle": "Si–H 1.85 Å", "log10_prefactor": 13.4}, {"step": "SiHI2* → SiHI* + I*", "times": "13/4", "rev-vdW-DF2": [-0.04, 0.2, 10.7, 11.1, 11.3], "r²SCAN+rVV10": [-0.07, 0.22, 10.5, 10.9, 11.2], "optB88-vdW": [-0.02, 0.21, 10.6, 11.0, 11.3], "RPBE": [-0.07, 0.23, 10.4, 10.8, 11.1], "bonds_at_the_saddle": "Si–I 3.30 Å", "log10_prefactor": 12.8}, {"step": "SiHI* → SiI* + H*", "times": "13/4", "rev-vdW-DF2": [0.24, 0.24, 10.1, 10.6, 11.0], "r²SCAN+rVV10": [0.15, 0.15, 11.1, 11.5, 11.7], "optB88-vdW": [0.33, 0.33, 9.2, 9.9, 10.3], "RPBE": [0.08, 0.08, 11.8, 12.0, 12.2], "bonds_at_the_saddle": "Si–H 2.36 Å", "log10_prefactor": 12.8}, {"step": "SiI* → Si* + I*", "times": "13/4", "rev-vdW-DF2": [-0.41, 0.15, 10.8, 11.1, 11.3], "r²SCAN+rVV10": [-0.35, 0.16, 10.8, 11.1, 11.3], "optB88-vdW": [-0.34, 0.23, 10.0, 10.4, 10.7], "RPBE": [-0.11, 0.28, 9.4, 10.0, 10.3], "bonds_at_the_saddle": "Si–I 2.52 Å", "log10_prefactor": 12.5}, {"step": "SiI2* + I* → SiI3*", "times": "13/4", "rev-vdW-DF2": [0.14, 0.3, 9.0, 9.5, 9.9], "r²SCAN+rVV10": [0.03, 0.21, 9.9, 10.3, 10.6], "optB88-vdW": [0.1, 0.27, 9.3, 9.8, 10.2], "RPBE": [-0.05, 0.13, 10.8, 11.0, 11.2], "bonds_at_the_saddle": "Si–I 3.35 Å", "log10_prefactor": 12.2}, {"step": "SiI3* + I* → SiI4*, with no saddle by assumption", "times": "13/4", "note": "Many starts of SiI4* fell apart as they relaxed on the learned potential PET-MAD, so the simulation lets it split and rejoin with no saddle, beside any path that has one. DFT didn't test that.", "reaction_energy_eV": {"rev-vdW-DF2": 0.56, "r²SCAN+rVV10": 0.56, "optB88-vdW": 0.56, "RPBE": 0.63}}, {"step": "SiI4* → SiI4(g)", "times": "13/4", "rev-vdW-DF2": [2.56, 2.56, -9.3, -4.7, -1.6], "r²SCAN+rVV10": [2.46, 2.46, -8.3, -3.9, -0.9], "optB88-vdW": [2.56, 2.56, -9.3, -4.8, -1.6], "RPBE": [0.92, 0.92, 8.1, 9.7, 10.7], "log10_prefactor": 17.7}, {"step": "5/3 Mo(s) + Si* → 1/3 Mo5Si3(s)", "times": "3/5", "reaction_energy_eV": {"rev-vdW-DF2": -0.64, "r²SCAN+rVV10": -0.76, "optB88-vdW": -0.61, "RPBE": -0.73}}, {"step": "1/7 Mo5Si3(s) + Si* → 5/7 MoSi2(s)", "times": "7/5", "reaction_energy_eV": {"rev-vdW-DF2": -0.2, "r²SCAN+rVV10": -0.25, "optB88-vdW": -0.17, "RPBE": -0.26}}, {"step": "2 H* → H2*", "times": "13/2", "rev-vdW-DF2": [-0.2, 0.04, 13.0, 13.1, 13.1], "r²SCAN+rVV10": [-0.16, 0.1, 13.0, 13.1, 13.1], "optB88-vdW": [-0.27, 0.0, 13.0, 13.1, 13.1], "RPBE": [-0.3, 0.0, 13.0, 13.1, 13.1], "bonds_at_the_saddle": "H–H 1.39 Å", "log10_prefactor": 13.4}, {"step": "H2* → H2(g)", "times": "13/2", "rev-vdW-DF2": [0.38, 0.38, 11.6, 12.2, 12.5], "r²SCAN+rVV10": [0.45, 0.45, 10.9, 11.5, 12.0], "optB88-vdW": [0.32, 0.32, 12.2, 12.6, 12.9], "RPBE": [0.16, 0.16, 13.0, 13.1, 13.1], "log10_prefactor": 15.5}]}]}, "competing_reactions": {"fastest_steps_of_each_reactant_and_ligand": {"MoF5*": [{"step": "MoF5* → MoF4* + F*", "values": "as above"}, {"step": "MoF5* + Si* → MoF4* + SiF*", "note": "Its top isn't a converged saddle, but is held where a learned potential's was.", "rev-vdW-DF2": [-0.64, 0.84, 3.8, 5.4, 6.5], "r²SCAN+rVV10": [-0.57, 1.01, 2.0, 3.9, 5.2], "optB88-vdW": [-0.69, 0.69, 5.4, 6.7, 7.6], "RPBE": [-0.96, 0.84, 3.8, 5.4, 6.5], "log10_prefactor": 12.8}, {"step": "MoF5* + H* → MoF4* + HF*", "rev-vdW-DF2": [0.32, 1.22, 1.6, 3.8, 5.3], "r²SCAN+rVV10": [0.49, 1.27, 1.2, 3.4, 5.0], "optB88-vdW": [0.33, 1.24, 1.4, 3.6, 5.2], "RPBE": [-0.04, 1.12, 2.7, 4.7, 6.1], "bonds_at_the_saddle": "Mo–F 2.19 Å, F–H 1.19 Å", "log10_prefactor": 14.6}, {"step": "MoF5* → MoF5(g)", "rev-vdW-DF2": [2.89, 2.89, -10.7, -5.5, -1.9], "r²SCAN+rVV10": [3.13, 3.13, -13.2, -7.6, -3.7], "optB88-vdW": [2.91, 2.91, -11.0, -5.7, -2.1], "RPBE": [1.48, 1.48, 4.3, 6.9, 8.6], "log10_prefactor": 19.9}], "SiH2I2*": [{"step": "SiH2I2* → SiHI2* + H*, with no saddle by assumption", "values": "as above"}, {"step": "SiH2I2* → SiHI2* + H*", "rev-vdW-DF2": [-0.21, 0.1, 12.4, 12.6, 12.7], "r²SCAN+rVV10": [-0.08, 0.14, 12.0, 12.2, 12.4], "optB88-vdW": [-0.24, 0.1, 12.4, 12.6, 12.7], "RPBE": [0.09, 0.1, 12.1, 12.4, 12.6], "bonds_at_the_saddle": "Si–H 2.18 Å", "log10_prefactor": 13.5}, {"step": "SiH2I2* → SiH2I* + I*", "rev-vdW-DF2": [-0.24, 0.15, 11.1, 11.3, 11.5], "r²SCAN+rVV10": [-0.08, 0.14, 11.2, 11.4, 11.6], "optB88-vdW": [-0.37, 0.16, 10.9, 11.2, 11.4], "RPBE": [-0.06, 0.19, 10.6, 11.0, 11.2], "bonds_at_the_saddle": "Si–I 2.93 Å", "log10_prefactor": 12.6}, {"step": "SiH2I2* → SiH2I2(g)", "rev-vdW-DF2": [1.87, 1.87, -2.1, 1.3, 3.6], "r²SCAN+rVV10": [1.96, 1.96, -3.1, 0.4, 2.9], "optB88-vdW": [1.75, 1.75, -0.8, 2.4, 4.5], "RPBE": [0.91, 0.91, 8.2, 9.8, 10.8], "log10_prefactor": 17.7}]}, "the_precursor_alone": {"about": "One dose and purge of the precursor on the clean face at 400 °C, in rev-vdW-DF2's simulation.", "gases_given_off_less_taken_up_per_nm2": {"MoF5(g)": -12, "MoF4(g)": 6.9, "SiF4(g)": 3.8, "MoF6(g)": 0.14}, "left_on_each_nm2": {"F*": 18}, "one_of_its_routes": "MoF5(g) → MoF4(g) + F*", "steps": [{"step": "MoF5(g) → MoF5*", "values": "as above"}, {"step": "MoF5* → MoF4* + F*", "values": "as above"}, {"step": "MoF4* → MoF4(g)", "rev-vdW-DF2": [3.41, 3.41, -16.4, -10.3, -6.0], "r²SCAN+rVV10": [3.32, 3.32, -15.5, -9.5, -5.3], "optB88-vdW": [3.36, 3.36, -15.9, -9.9, -5.6], "RPBE": [2.08, 2.08, -2.3, 1.4, 4.0], "log10_prefactor": 19.7}]}, "by_thermodynamics": {"about": "Each reactant's most favourable overall reaction by itself or with the film, whatever its rate, among the calculated solids and this network's gases, by rev-vdW-DF2's free energy at 300 °C.", "MoF5": {"reaction": "5/4 Mo3Si(s) + MoF5(g) → 19/4 Mo(s) + 5/4 SiF4(g)", "electronic energy, and free energy at 200, 300 and 400 °C with each gas at 1 bar, in eV": {"rev-vdW-DF2": [-4.02, -3.92, -3.9, -3.89], "r²SCAN+rVV10": [-4.13, -4.03, -4.02, -4.0], "optB88-vdW": [-4.18, -4.08, -4.06, -4.05], "RPBE": [-3.56, -3.46, -3.45, -3.43]}, "agreement": "The functionals agree on the sign at 300 °C, where they differ by up to 0.61 eV, or 16% of its mean size."}, "SiH2I2": {"reaction": "2 Mo3Si(s) + SiH2I2(g) → Mo5Si3(s) + MoI2(s) + H2(g)", "electronic energy, and free energy at 200, 300 and 400 °C with each gas at 1 bar, in eV": {"rev-vdW-DF2": [-1.28, -0.95, -0.88, -0.82], "r²SCAN+rVV10": [-1.36, -1.03, -0.96, -0.9], "optB88-vdW": [-1.31, -0.98, -0.91, -0.85], "RPBE": [-0.46, -0.13, -0.06, 0.0]}, "agreement": "The functionals agree on the sign at 300 °C, where they differ by up to 0.90 eV, or 128% of its mean size."}}, "decomposition_in_the_gas": {"method": "Single points in Gaussian bases in our DFT code, on PBE0-D3(BJ) structures, for the single steps that a search with the learned potential OrbMol-v2 found likeliest. Saddles have transition-state theory's rates, and bonds that break without one a ceiling, from rejoining at every collision. The rates are for 10 Pa of the vapour in 100 Pa of N2, and are forward ones alone, so less is lost where the products rejoin. Surfaces, chains and routes of several steps aren't counted, and can be far faster. Against 5 measured rates of silanes' and aluminium alkyls' eliminations at high pressure, the rates were off by a mean factor of 18.1 in ωB97M-V, 19.8 in PBE0-D3(BJ) and 86.0 in r²SCAN-D4. As free-energy barriers, in ωB97M-V, 8 differences between them of over 0.2 eV (0.68 on average) were 29% off, and 100% had the right sign. So ωB97M-V missed our pass mark (tenfold, with differences under 50% off and 85% right in sign). No transition metal's rate was checked, nor the slowing at low pressure. These rates aren't in the simulation.", "MoF5": {"fastest_at_400_°C": "MoF5 → MoF4 + F", "log10 of a ceiling on the calculated channels' forward rate per second at 200, 300 and 400 °C": {"ωB97M-V": [-25.5, -18.1, -12.9], "PBE0-D3(BJ)": [-25.1, -17.8, -12.7], "r²SCAN-D4": [-29.7, -21.5, -15.8], "ωB97M(2)": [-26.7, -18.9, -13.6], "CCSD(T)": [-25.3, -17.9, -12.8]}, "notes_on_the_results": {"doubts": ["The splitting of Mo2F10 or Mo3F15 isn't counted as decomposition. In ωB97M-V, 0.483% of the formula units in 10 Pa are single MoF5 at 100 °C, and 100% at 400 °C. The total lacks their reactions with each other, and the oligomers' own channels."]}}, "SiH2I2": {"fastest_at_400_°C": "SiH2I2 → SiHI + HI", "log10 of the calculated channels' forward rate per second at 200, 300 and 400 °C": {"ωB97M-V": [-13.2, -8.7, -5.7], "PBE0-D3(BJ)": [-14.2, -9.5, -6.2], "r²SCAN-D4": [-14.1, -9.3, -6.1], "ωB97M(2)": [-13.8, -9.3, -6.1], "CCSD(T)": [-13.5, -9.0, -5.8]}}}}, "simulated_growth": {"about": "Simulated every 25 °C. Growth is the metal's atoms a nm² in the last cycle, and counts from 0.15. It's unlimited, as in chemical vapour deposition, if it's over 30 or if a dose of the precursor by itself still deposits over a quarter as much after 200 to 1,900 s of it, on the shared steps, which lack any traps or routes that this cycle's add. That deposit may then still be changing, by tenfold or more. What one reactant deposits otherwise is named at about that share, and etching is a net loss of the metal. Such rates assume an endless supply of gas. Self-limited growth needn't be saturated, since the cycle may clear the residues that stop a reactant by itself. A window is where growth is self-limited, the metal's share of the deposit is within 9 at.% of the film's, the precursor doesn't go on depositing with its residues, and no foreign solid is named. One is named only if it's favoured at the end of every dose (in unlimited growth, of the precursor's), among the elements and the incomplete set of compounds, nearly all binary, that were calculated. The face also has to hold over one atom a nm² of each of its foreign elements, even if only in whole ligands, so a solid may be favoured within a window too. Of several, the one that gains most for each of its atoms is named, though another may be more stable. All four functionals put every checked deposition from a halide, a carbonyl or RuO4 too far uphill, by about half of its enthalpy's mean size, so a lack of growth, or etching, may be false even where they agree.", "doubt": "MoF4 leaves as fast as its vapour pressure in the model allows at 100 °C in rev-vdW-DF2; 200 to 250 °C in r²SCAN+rVV10; 150 to 200 °C in optB88-vdW. That rate is an upper bound, and the pressure can be several powers of ten off, so any etching, onset or end of growth there is unsure. In rev-vdW-DF2 at 175 to 400 °C a dose converts or removes nearly all of the main solid in the one layer within reach, so with a deeper reach it might go on. Near or below the simulated amounts of F*, DFT's layers rebuild the face or react, so their saturation is unsure, and a real face may go on reacting.", "rev-vdW-DF2": {"outcomes": {"50 to 75 °C": "no growth of Mo3Si", "100 to 150 °C": "self-limited growth, off the film's composition", "175 to 650 °C": "self-limited growth, off the film's composition; a dose converts or removes nearly all of the main solid within reach, so the amounts may depend on that assumed depth"}, "°C": [100, 150, 200, 250, 300, 350, 400], "Mo in a cycle": [0.33, 6.7, 8.0, 11, 15, 17, 19], "Si in a cycle": [0.66, 13, 16, 22, 30, 34, 38], "Mo from the precursor alone": [0, 0, 0, 0, 0, 0, 0], "at_75_°C_where_the_cycles_give_no_growth": {"left_on_each_nm2": {"Si*": 15, "MoF*": 5.3, "SiI*": 0.44}, "most_limiting_step": "MoF* → Mo* + F*, in the dose and purge of SiH2I2. Its barrier on the bare face is 1.07 eV. Made ten times faster both ways, it raises the growth a few cycles later from 0.031 to 0.3, the most of 23 tried that pile up no residue. Over the last 20 of 200 more cycles the mean growth is 0.3 with that haste, and 0.031 without. It makes a bare adatom, which real growth may not need."}}, "r²SCAN+rVV10": {"outcomes": {"50 to 100 °C": "no growth of Mo3Si", "125 to 175 °C": "self-limited growth, off the film's composition", "200 to 650 °C": "self-limited growth, off the film's composition; a dose converts or removes nearly all of the main solid within reach, so the amounts may depend on that assumed depth"}, "°C": [100, 150, 200, 250, 300, 350, 400], "Mo in a cycle": [0.083, 3.5, 16, 17, 13, 12, 12], "Si in a cycle": [0.17, 7.1, 31, 35, 27, 23, 24], "Mo from the precursor alone": [0, 0.0075, 0, 0, 0, 0, 0], "at_100_°C_where_the_cycles_give_no_growth": {"left_on_each_nm2": {"MoF*": 5.3, "Si*": 5.0, "SiI*": 4.5}, "most_limiting_step": "MoF* → Mo* + F*, in the dose and purge of SiH2I2. Its barrier on the bare face is 1.11 eV. Made ten times faster both ways, it raises the growth a few cycles later from 0.083 to 0.78, the most of 33 tried that pile up no residue. Over the last 20 of 200 more cycles the mean growth is 0.78 with that haste, and 0.083 without. It makes a bare adatom, which real growth may not need."}}, "optB88-vdW": {"outcomes": {"50 °C": "no growth of Mo3Si", "75 to 125 °C": "self-limited growth, off the film's composition", "150 to 650 °C": "self-limited growth, off the film's composition; a dose converts or removes nearly all of the main solid within reach, so the amounts may depend on that assumed depth"}, "°C": [100, 150, 200, 250, 300, 350, 400], "Mo in a cycle": [1.7, 13, 17, 14, 14, 17, 19], "Si in a cycle": [3.4, 26, 33, 28, 29, 34, 38], "Mo from the precursor alone": [0.022, 0.075, 0, 0, 0, 0, 0], "at_50_°C_where_the_cycles_give_no_growth": {"left_on_each_nm2": {"Si*": 12, "MoF*": 5.3, "SiI*": 1.7}, "most_limiting_step": "MoF* → Mo* + F*, in the dose and purge of SiH2I2. Its barrier on the bare face is 1.01 eV. Made ten times faster both ways, it raises the growth a few cycles later from 0.015 to 0.15, the most of 19 tried that pile up no residue. Over the last 20 of 200 more cycles the mean growth is 0.15 with that haste, and 0.015 without. It makes a bare adatom, which real growth may not need."}}, "RPBE": {"outcomes": {"50 °C": "no growth of Mo3Si", "75 to 175 °C": "no growth of Mo3Si; a dose converts or removes nearly all of the main solid within reach, so the amounts may depend on that assumed depth", "200 to 400 °C": "self-limited growth, off the film's composition; a dose converts or removes nearly all of the main solid within reach, so the amounts may depend on that assumed depth", "425 to 650 °C": "etching; a dose converts or removes nearly all of the main solid within reach, so the amounts may depend on that assumed depth"}, "°C": [100, 150, 200, 250, 300, 350, 400], "Mo in a cycle": [0, 0, 2.1, 4.6, 6.3, 7.2, 5.7], "Si in a cycle": [0, 0.0075, 4.3, 9.2, 13, 14, 11], "Mo from the precursor alone": [0, 0, 0, 0, 0, "etches all within reach", "etches all within reach"], "at_175_°C_where_the_cycles_give_no_growth": {"left_on_each_nm2": {"Si*": 6.4, "SiI*": 0.15}, "most_limiting_step": "SiF3* + F* → SiF4*, in the dose and purge of MoF5. Its barrier on the bare face is 1.31 eV. Made ten times faster both ways, it raises the growth a few cycles later from 0.047 to 2.9, the most of 51 tried that pile up no residue. Over the last 20 of 200 more cycles the mean growth is 2.9 with that haste, and 0.047 without."}}, "rev-vdW-DF2, if every adsorbate crowds every other": {"50 to 75 °C": "no growth of Mo3Si", "100 to 175 °C": "self-limited growth, off the film's composition", "200 to 275 °C": "no growth of Mo3Si", "300 to 450 °C": "self-limited growth, off the film's composition; a dose converts or removes nearly all of the main solid within reach, so the amounts may depend on that assumed depth", "475 to 525 °C": "no growth of Mo3Si", "550 to 650 °C": "self-limited growth, off the film's composition; a dose converts or removes nearly all of the main solid within reach, so the amounts may depend on that assumed depth"}, "rev-vdW-DF2, if a metal atom can join or leave the film with one halogen, as at a kink": {"50 to 350 °C": "self-limited growth, off the film's composition; a dose converts or removes nearly all of the main solid within reach, so the amounts may depend on that assumed depth", "375 to 650 °C": "etching; a dose converts or removes nearly all of the main solid within reach, so the amounts may depend on that assumed depth"}}, "one_simulated_cycle": {"about": "Cycle 3 of rev-vdW-DF2's simulation at 250 °C, on each nm². Only the largest amounts are given.", "doses": [{"dose": "MoF5", "gases_given_off_less_taken_up": {"MoF5(g)": -62, "MoF4(g)": 50, "SiF4(g)": 18, "SiF2(g)": 7.2, "MoF6(g)": 0.38}, "left_after_its_purge": {"F*": 18}, "change_in_solids": {"Mo(s)": 16, "MoSi2(s)": -5.0}}, {"dose": "SiH2I2", "gases_given_off_less_taken_up": {"SiH2I2(g)": -540, "H2(g)": 540, "SiI2(g)": 440, "SiI4(g)": 51, "SiHF3(g)": 5.0, "SiFI3(g)": 2.1, "SiF2I2(g)": 0.088}, "left_after_its_purge": {"Si*": 15}, "change_in_solids": {"MoSi2(s)": 16, "Mo(s)": -16}}]}, "simulated_window_up_to_400_°C": {"rev-vdW-DF2": "none", "r²SCAN+rVV10": "none", "optB88-vdW": "none", "RPBE": "none", "agreement": "No functional has one.", "rev-vdW-DF2, if every adsorbate crowds every other": "none", "rev-vdW-DF2, if a metal atom can join or leave the film with one halogen, as at a kink": "none", "self-limited growth, without the window's other conditions": {"rev-vdW-DF2": "100 to 400 °C", "r²SCAN+rVV10": "125 to 400 °C", "optB88-vdW": "75 to 400 °C", "RPBE": "200 to 400 °C"}}}